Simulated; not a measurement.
{"formula": "LaIrPd2Al4", "space_group": "R-3m", "property": "electric field gradients and quadrupole couplings", "method": {"name": "r²SCAN", "program": "our DFT code", "known_error": "These runs use's own PAW data, which differ from the ground state's."}, "notes": ["The gradients are for atoms at rest. Vzz is the tensor's principal value of largest size. A coupling is the size of eQVzz/h, for the isotope's tabulated quadrupole moment Q (Stone, IAEA, INDC(NDS)-0833, 2021). A site's number counts its element's sites in the structure's order.", "Spin–orbit coupling is left out, which can move the gradients at and beside Ir. In our tests it moved some heavy elements' by next to nothing, and Bi's in Bi₂Se₃ by over half.", "At La, Pd, Al1 and Al2, a coarser mesh of k-points may change the gradient by up to a quarter, or by 0.04 × 10²¹ V/m² where it is small."], "values": {"sites": {"La": {"Vzz_1e21_V_per_m2": 4.78, "asymmetry": 0.0, "isotope": "139La", "quadrupole_coupling_size_MHz": 23.8, "highest_NQR_line_MHz": 5.1}, "Ir": {"Vzz_1e21_V_per_m2": 1.48, "asymmetry": 0.0, "Vzz_axis": "along c (towards a neighbouring Al)", "isotope": "191Ir", "quadrupole_coupling_size_MHz": 29.1, "highest_NQR_line_MHz": 14.6}, "Pd": {"Vzz_1e21_V_per_m2": -2.87, "asymmetry": 0.0, "isotope": "105Pd", "quadrupole_coupling_size_MHz": 45.7, "highest_NQR_line_MHz": 13.7}, "Al1": {"Vzz_1e21_V_per_m2": 2.4, "asymmetry": 0.0, "isotope": "27Al", "quadrupole_coupling_size_MHz": 8.52, "highest_NQR_line_MHz": 2.55}, "Al2": {"Vzz_1e21_V_per_m2": -2.31, "asymmetry": 0.0, "isotope": "27Al", "quadrupole_coupling_size_MHz": 8.19, "highest_NQR_line_MHz": 2.46}}}, "structure": {"cell": {"a": 4.241, "c": 27.905}, "sites": [["La", "3a", 0, 0, 0], ["Ir", "3b", 0, 0, 0.5], ["Pd", "6c", 0, 0, 0.2302], ["Al", "6c", 0, 0, 0.1358], ["Al", "6c", 0, 0, 0.4085]], "relaxed_in": "r²SCAN", "starting_structure": "a calculated one from the Alexandria database"}, "ground_state": {"method": "r²SCAN", "program": "our DFT code", "energy_above_hull_meV_per_atom": 83, "magnetic_order": "none"}, "notes_on_the_results": {"notes": ["By Löwdin's projections in our DFT code, Ir's d orbitals hold 8.25 electrons, and dxy + dx²−y² − (dxz + dyz)/2 − dz² is +0.07, with z along the axis of Vzz. These counts move charge from anions to cations, so they compare only between sites with like neighbours, and to about 0.03 electron. A positive imbalance makes Vzz more positive, but uneven p orbitals, which aren't counted, often outweigh it.", "The gradient at Pd is what is left of large parts that cancel. In our repeats of gradients over 0.3 × 10²¹ V/m² that passed our other checks, our DFT code's and VASP's sizes differed by over a quarter at 3 of 36 sites of Pd.", "The gradient at Ir is less sure than the known error says."]}, "run_times": {"this_property": ["Our DFT code, r²SCAN single point with electric field gradients (8 atoms, 3,267 k-points): 87 s on 4 vCPUs (Intel Xeon).", "Our DFT code, r²SCAN single point with electric field gradients on a coarser k-mesh as a check (8 atoms, 1,350 k-points): 47 s on 4 vCPUs (Intel Xeon).", "Our DFT code, r²SCAN single point (8 atoms, 722 k-points): 14 s on 4 vCPUs (AMD EPYC).", "Together these used 9.9 vCPU-minutes."]}}